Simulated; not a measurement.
{"formula": "YScO3", "space_group": "Imma", "property": "effective masses", "method": {"name": "r²SCAN without spin–orbit coupling or phonons, as the bare bands' conductivity masses, averaged over each edge's carriers at 300 K", "program": "The DFT code and BoltzTraP2 26.3.1", "known_error": "In our tests against HSE06 with spin–orbit coupling, r²SCAN's mean masses were 8% off for the electrons of 12 semiconductors and 13% off for the holes of nine, which were mostly too light."}, "notes": ["A carrier's mass is the harmonic mean over directions.", "The distance to the next band is the least at one k-point, among the states within 0.1 eV of the edge.", "The remaining notes are on the crystal's structure and ground state.", "The gap in r²SCAN is typically 20 to 30% too narrow, by our tests."], "caution": "The crystal's structure or ground state is in some doubt; see the notes after the results.", "values": {"electron_mass_mₑ": 0.81, "electron_masses_by_direction_mₑ": {"along a": 0.65, "along c": 0.88, "along b": 0.96}, "electron_density_of_states_mass_mₑ": 0.78, "effective_density_of_conduction_states_at_300_K_per_cm3": 1.7e+19, "conduction_bottom_at": "Γ", "distance_to_the_next_conduction_band_eV": 0.2, "hole_mass_mₑ": 1.3, "hole_masses_by_direction_mₑ": {"along a": 0.68, "along c": 1.8, "along b": 2.9}, "hole_density_of_states_mass_mₑ": 1.4, "effective_density_of_valence_states_at_300_K_per_cm3": 4.1e+19, "valence_top_at": "Γ", "distance_to_the_next_valence_band_eV": 0.48}, "structure": {"cell": {"a": 5.605, "b": 8.101, "c": 5.509}, "sites": [["Y", "4e", 0, 0.25, 0.4657], ["Sc", "4a", 0, 0, 0], ["O", "4e", 0, 0.25, 0.8648], ["O", "8g", 0.25, 0.0775, 0.25]], "relaxed_in": "r²SCAN", "starting_structure": "a calculated one from the Alexandria database"}, "ground_state": {"method": "r²SCAN", "program": "dft", "energy_above_hull_meV_per_atom": 83, "magnetic_order": "none"}, "notes_on_the_results": {"notes": ["The remaining notes are on the crystal's structure and ground state.", "Another structure of this formula, one from the Materials Project in space group Pnma, lies 67 meV per atom below the crystal."]}, "run_times": {"this_property": ["r²SCAN single point with band energies, 3 runs (10 atoms, 72 k-points): from 7 s (bands at 77 k-points) to 11 s (bands at 118 k-points) on 4 vCPUs (AMD EPYC), summing to 28 s.", "r²SCAN single point with band energies, 2 runs (10 atoms, 72 k-points, bands at 320 k-points): 6 to 7 s each on 16 vCPUs (AMD EPYC).", "BoltzTraP2, band interpolation and Boltzmann transport (10 atoms, 5 bands, 307 irreducible k-points): 6 s on 4 vCPUs (AMD EPYC).", "Together these used 5.7 vCPU-minutes."]}}